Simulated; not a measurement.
{"series": "Planar faults in Al3Li (L12)", "what_changes": "the fault", "about": "These values are gathered from the members' own records, and the series may have further members that aren't given here. A pair of members is compared in the methods that have both. The methods disagree on it if two put it in opposite orders, each by more than any stated margin, and it's otherwise too close to tell if one is within that margin. Signs are counted likewise. A percentage is null where the mean size is within the margin. Agreement between methods doesn't show that they're right.", "quantities": [{"quantity": "the specific resistance at 300 K, in fΩ m²", "methods_and_checks": ["Plane-wave DFT, of a sharp fault that r²SCAN relaxed. A resistance is from the Landauer transmission, and leaves out the perfect crystals' ballistic one. We found no usable measurement of the resistance of a boundary or fault in such a compound. On elemental metals' clean boundaries this method missed its lab check, as in earlier studies, since real polycrystals resisted up to several times as much. These energies haven't been compared with measurements."], "members": [{"member": "Al-rich antiphase boundary on (1 0 1), with the vector 1/2[1 -1 0]", "r²SCAN": 0.321, "PBEsol": 0.311, "LAK": 0.325}, {"member": "Li-rich antiphase boundary on (1 0 0), with the vector 1/2[1 -1 0]", "r²SCAN": 0.455, "PBEsol": 0.43, "LAK": 0.476}, {"member": "Li-rich antiphase boundary on (1 0 1), with the vector 1/2[1 -1 0]", "r²SCAN": 0.431, "PBEsol": 0.413, "LAK": 0.447}, {"member": "antiphase boundary on (0 0 1), with the vector 1/2[1 -1 0]", "r²SCAN": 0.394, "PBEsol": 0.371, "LAK": 0.416}, {"member": "antiphase boundary on (1 1 0), with the vector 1/2[1 -1 0]", "r²SCAN": 0.191, "PBEsol": 0.187, "LAK": 0.194}, {"member": "complex stacking fault on (1 1 1), with the vector 1/6[1 1 -2]", "r²SCAN": 0.335, "PBEsol": 0.327, "LAK": 0.341}, {"member": "superlattice extrinsic stacking fault on (1 1 1), with the vector 1/3[-1 -1 2] on each of two planes", "r²SCAN": 0.458, "PBEsol": 0.433, "LAK": 0.487}, {"member": "superlattice intrinsic stacking fault on (1 1 1), with the vector 1/3[-1 -1 2]", "r²SCAN": 0.349, "PBEsol": 0.33, "LAK": 0.361}], "agreement": {"margin": 0.01, "all methods": {"on_each_member's_sign": {"agree": 8, "disagree": 0}, "on_each_pair's_order": {"agree": 26, "disagree": 0, "too_close_to_tell": 2}}, "PBEsol against r²SCAN": {"on_each_member's_sign": {"agree": 8, "disagree": 0}, "on_each_pair's_order": {"agree": 26, "disagree": 0, "too_close_to_tell": 2}, "mean_difference": -0.0165, "mean_absolute_difference_as_percent_of_the_mean_size": 4.5, "mean_absolute_difference_in_changes_between_members_as_percent_of_their_mean_size": 9.5}, "LAK against r²SCAN": {"on_each_member's_sign": {"agree": 8, "disagree": 0}, "on_each_pair's_order": {"agree": 27, "disagree": 0, "too_close_to_tell": 1}, "mean_difference": 0.0141, "mean_absolute_difference_as_percent_of_the_mean_size": 3.9, "mean_absolute_difference_in_changes_between_members_as_percent_of_their_mean_size": 11.2}}}, {"quantity": "the energy, in J/m²", "methods_and_checks": ["Plane-wave DFT, of a sharp fault that r²SCAN relaxed. A resistance is from the Landauer transmission, and leaves out the perfect crystals' ballistic one. We found no usable measurement of the resistance of a boundary or fault in such a compound. On elemental metals' clean boundaries this method missed its lab check, as in earlier studies, since real polycrystals resisted up to several times as much. These energies haven't been compared with measurements."], "members": [{"member": "antiphase boundary on (0 0 1), with the vector 1/2[1 -1 0]", "r²SCAN": 0.101, "PBEsol": 0.085, "RPBE": 0.079}, {"member": "antiphase boundary on (1 1 0), with the vector 1/2[1 -1 0]", "r²SCAN": 0.14, "PBEsol": 0.129, "RPBE": 0.123}, {"member": "complex stacking fault on (1 1 1), with the vector 1/6[1 1 -2]", "r²SCAN": 0.256, "PBEsol": 0.239, "RPBE": 0.231}, {"member": "superlattice extrinsic stacking fault on (1 1 1), with the vector 1/3[-1 -1 2] on each of two planes", "r²SCAN": 0.094, "PBEsol": 0.092, "RPBE": 0.088}, {"member": "superlattice intrinsic stacking fault on (1 1 1), with the vector 1/3[-1 -1 2]", "r²SCAN": 0.111, "PBEsol": 0.109, "RPBE": 0.104}], "agreement": {"margin": 0.02, "all methods": {"on_each_member's_sign": {"agree": 5, "disagree": 0}, "on_each_pair's_order": {"agree": 6, "disagree": 0, "too_close_to_tell": 4}}, "PBEsol against r²SCAN": {"on_each_member's_sign": {"agree": 5, "disagree": 0}, "on_each_pair's_order": {"agree": 6, "disagree": 0, "too_close_to_tell": 4}, "mean_difference": -0.0096, "mean_absolute_difference_as_percent_of_the_mean_size": 6.8, "mean_absolute_difference_in_changes_between_members_as_percent_of_their_mean_size": 12.1}, "RPBE against r²SCAN": {"on_each_member's_sign": {"agree": 5, "disagree": 0}, "on_each_pair's_order": {"agree": 6, "disagree": 0, "too_close_to_tell": 4}, "mean_difference": -0.0154, "mean_absolute_difference_as_percent_of_the_mean_size": 11.0, "mean_absolute_difference_in_changes_between_members_as_percent_of_their_mean_size": 14.6}}}]}